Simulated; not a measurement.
{"property": "capture of carriers at a defect's level", "host": "4H-SiC", "formula": "SiC", "space_group": "P6_3mc", "defect": "B on a site of Si next to an interstitial C", "symbol": "B_Si–C_i", "level": "(0/-1)", "lies_on": "the quasi-cubic site of Si", "method": "Every value is calculated by DFT, and not measured, in our plane-wave PAW DFT code. Each is under its method's name: the screened hybrid HSE06; DD-r²SCAN, which is r²SCAN with a share of 1/ε∞ = 0.151 of unscreened exact exchange; the middle-range hybrid HISS; or plain r²SCAN, whose gap is too narrow. The cell has 160 sites, on r²SCAN's lattice, with a shifted 2×2×2 k-mesh and smooth cutoffs centred on 390 eV (HSE06, DD-r²SCAN, HISS and r²SCAN). Each charge's start came from a search of many sites, shapes and spins in r²SCAN and HSE06, on an earlier build. HSE06 relaxed those starts. To find two states that a downhill path joins, one charge's structure is then given the other charge and relaxed. Each method relaxed both states at those spins, and followed each along the line through the minima, with closed shells kept unpolarised. Lower electronic states were searched for at both minima's structures, and not at the other points. The points take a looser SCF tolerance than the default, which moved a test's energy by under 0.2 meV. Where the carrier leaves its orbital on the defect, the difference of the two curves is extended as a straight line. Levels have Kumagai and Oba's correction (Phys. Rev. B 89, 195205), and count from that method's own band edges. The ions beyond the cell are added, as a second vibration that a point charge displaces, to the relaxation energies, Huang–Rhys factors, light, barriers and cross-sections. Cross-sections follow Alkauskas, Yan and Van de Walle (Phys. Rev. B 90, 075202), on each method's anharmonic curves. All take HSE06's electron–phonon coupling with the bands within 26 meV of the edge, uncorrected for the cell's charge, and a point charge's Sommerfeld factor at HSE06's harmonic mean mass. That analysis is by our own code. There is no spin–orbit coupling, dispersion term, vibrational entropy or narrowing of the gap by vibrations.", "lab_check": {"result": "This kind missed most of the marks that were set before it was compared with measurements. Only its levels passed. The figures are HSE06's, mostly for Si, Ge and GaN, and no gate oxide or silicon nitride was checked.", "levels": "Passed in HSE06 and DD-r²SCAN, and missed in the other two. 55 of 57 were found, and missed by 0.13 eV on average (10% of the gap), and by up to 0.67. DD-r²SCAN's missed by 0.13, HISS's by 0.18 and r²SCAN's by 0.28. Differences within a host missed by 0.14 eV, which is 90% of their mean size, though those over 0.2 eV had the right sign in 93% of pairs. The only three in oxides (Ga₂O₃ and ZnO) were all about 0.4 eV too shallow (34 to 71% of their depth). HSE06's gaps of GaN and AlN are 8% too narrow, and the other hybrids' 5 to 16% too wide. Oxides' gaps may be further off.", "relaxation_energies": "Missed. 20 were too large by 0.17 eV on average (53% of the measured mean), as an offset and not a factor, and the other hybrids' were larger still. In GaN about 0.07 eV of that comes from how the measured ones are defined. Changes within a host were good to 28%, and those over 0.1 eV had the right sign in 96% of pairs. Ten phonon energies were 37% too low, largely as they leave out the ions beyond the cell.", "light": "Missed. All 16 energies were too low, by 0.45 eV on average (17%; DD-r²SCAN's missed by 12% and HISS's by 11%) and by up to 1.3 in ZnO, though changes over 0.2 eV within a host all had the right sign. Ten widths in GaN were within 11% on average, but their order was unreliable.", "cross_sections": "Missed badly. 30 of 44 got a value. The 16 that release under three times their relaxation energy were off by a median factor of 10, and by up to 10⁵. The other 14 were off by a median factor of about 6,000, and by up to 10¹⁰ or more, nearly all too low, as were all 7 at attractive centres.", "barriers": "Missed. The cross-sections' own had a value for only 11, which missed by 0.02 eV on average, or as much as their size. Of the 16 classical barriers on the curves, 8 were under 0.1 eV, and the rest were 0.12 to 2.3 eV. So a high barrier or a small cross-section here doesn't show that the real capture is slow."}, "known_error": "A random sample, of 69 levels of 25 defects, was repeated in HSE06 in a cell about twice as large, at one k-point. In gaps over 2 eV the levels moved by 0.3% of the gap on average, the relaxation energies by 1.5% of their mean and the barriers by 5% of theirs. In narrower gaps those were 1.3%, 7% and 27%, the last mostly in a few cases. Cross-sections typically moved under twofold, but at worst by over 10⁵ (in Ge). By the later, fuller set of those repeats, about one in nine distances between the minima, and one in seven Huang–Rhys factors, moved by 10% or more. Searching 26 crossings in all coordinates changed their barriers by about 20% of their mean, and lowered 5 by over 0.1 eV. In a small cell, VASP's HSE06 repeated 172 sums of the two relaxation energies to 0.3% of their mean in the wider gaps, and to 0.5% in the narrower. In one more it ended in another electronic state, and was 55% higher. A barrier that rests on an extended curve is rough. Searching 61 defects again, with three times the random moves, found a lower state at 7 of their 183 stable charges (4%).", "definitions": "Q is the mass-weighted distance along the straight line from the higher charge's minimum (x = 0) to the lower's (x = 1). A charge's relaxation energy is its energy at the other's structure above its own minimum. Its phonon energy is from the cell's curvature along Q about that minimum, and its Huang–Rhys factor counts the phonons in its relaxation. A barrier on the curves is the least classical energy at which the two states meet, with the carrier at its band's edge. Tunnelling or a crossing off the line can make a real activation energy far lower, and a repulsive centre's field adds to it. Marcus's is (released − λ)²/4λ, for the mean relaxation energy λ, where the two are within twofold. A capture is inverted if it releases more than the final charge's relaxation energy. Light's energies are vertical ones, between the level and that band's edge. They're given where they lie in the gap and both charges keep the carrier on the defect, and don't show that it glows. A width is at half height, for a Gaussian. It takes one vibration along the line for all those in the cell, and so is narrower than they would give wherever soft and stiff ones both take part. A cross-section is for direct capture by many phonons alone, into one final structure, and is the coefficient over √(3kT/m), with the density-of-states mass. It leaves out capture through excited or hydrogen-like states, other vibrations, Auger capture and light, so a real one can be far larger. The carrier is taken to be in its band, though many oxides trap holes by themselves. A host's atom between the sites, with an empty site beside it, has sometimes just swung aside by about 1 Å, with its bonds whole. A small v is a vacancy.", "notes_with_values_in_HSE06_unless_they_name_another_method": ["Some of these results are doubtful; see the notes after them."], "band_gap_eV": {"HSE06": 3.14, "DD-r²SCAN": 3.5, "HISS": 3.68, "r²SCAN": 2.61}, "level_above_valence_band_eV": {"HSE06": 2.63, "DD-r²SCAN": 2.85, "HISS": 3.08, "r²SCAN": 2.27}, "distance_between_the_minima_u½Å": {"HSE06": 1.51, "DD-r²SCAN": 1.55, "HISS": 1.54, "r²SCAN": 1.52}, "longest_move_of_an_atom_Å": {"HSE06": 0.3, "DD-r²SCAN": 0.31, "HISS": 0.3, "r²SCAN": 0.3}, "part_of_each_relaxation_energy_from_ions_beyond_the_cell_eV": 0.09, "states": [{"charge": 0, "net_spin_μB": 1, "structure_in_HSE06": "One B lies 0.70 Å from a 4-fold site of Si, with 3 C at 1.46 to 1.58 Å. One C lies 0.77 Å from a 4-fold site of Si, with 1 B at 1.46 Å and 2 C at 1.52 Å. Those two atoms are 1.46 Å apart.", "relaxation_energy_eV": {"HSE06": 1.02, "DD-r²SCAN": 1.1, "HISS": 1.15, "r²SCAN": 1.0}, "phonon_energy_meV": {"HSE06": 54, "DD-r²SCAN": 55, "HISS": 56, "r²SCAN": 54}, "Huang_Rhys_factor": {"HSE06": 18.0, "DD-r²SCAN": 19.0, "HISS": 20.0, "r²SCAN": 18.0}}, {"charge": -1, "net_spin_μB": 0, "structure_in_HSE06": "One B lies 0.64 Å from a 4-fold site of Si, with 3 C at 1.48 to 1.61 Å. One C lies 0.93 Å from a 4-fold site of Si, with 1 B at 1.48 Å and 2 C at 1.59 Å. Those two atoms are 1.48 Å apart.", "relaxation_energy_eV": {"HSE06": 0.68, "DD-r²SCAN": 0.74, "HISS": 0.8, "r²SCAN": 0.62}, "phonon_energy_meV": {"HSE06": 57, "DD-r²SCAN": 58, "HISS": 60, "r²SCAN": 55}, "Huang_Rhys_factor": {"HSE06": 11.0, "DD-r²SCAN": 12.0, "HISS": 13.0, "r²SCAN": 10.0}}], "electron_capture": {"reaction": "B_Si–C_i(0) + e⁻ → B_Si–C_i(-1)", "centre": "neutral", "energy_released_eV": {"HSE06": 0.51, "DD-r²SCAN": 0.65, "HISS": 0.6, "r²SCAN": 0.33}, "barrier_on_the_curves_eV": {"HSE06": 0.02, "DD-r²SCAN": 0.0, "HISS": 0.02, "r²SCAN": 0.06}, "Marcus's_barrier_eV": {"HSE06": 0.03, "DD-r²SCAN": 0.02, "HISS": 0.03, "r²SCAN": 0.07}, "absorbed_light_that_frees_the_carrier_eV": {"HSE06": 1.54, "DD-r²SCAN": 1.74, "HISS": 1.75, "r²SCAN": 1.34}, "direct_multiphonon_cross_section_at_300_K_cm²": {"HSE06": 3.4e-14, "DD-r²SCAN": 5.7e-14, "HISS": 3e-14, "r²SCAN": 9.3e-15}, "its_range_among_the_hybrids_in_decades": 0.3, "in_HSE06": {"coupling_eV_per_u½Å": 0.12, "coupling_taken_at": "B_Si–C_i(-1)", "Sommerfeld_factor_at_300_K": 1.0, "coefficient_at_300_K_cm³_per_s": 6.6e-07, "cross_section_cm²": {"150 K": 5e-14, "450 K": 2.6e-14}, "its_activation_energy_near_300_K_eV": -0.02}}, "hole_capture": {"reaction": "B_Si–C_i(-1) + h⁺ → B_Si–C_i(0)", "centre": "attractive", "energy_released_eV": {"HSE06": 2.63, "DD-r²SCAN": 2.85, "HISS": 3.08, "r²SCAN": 2.27}, "barrier_rests_on_an_extended_curve_in": "HSE06, DD-r²SCAN, HISS and r²SCAN", "Marcus's_barrier_eV": {"HSE06": 0.92, "DD-r²SCAN": 1.02, "HISS": 1.14, "r²SCAN": 0.66}, "emitted_light_eV": {"HSE06": 1.6, "DD-r²SCAN": 1.76, "HISS": 1.93, "r²SCAN": 1.27}, "its_width_at_0_K_eV": {"HSE06": 0.64, "DD-r²SCAN": 0.66, "HISS": 0.68, "r²SCAN": 0.62}, "doubts_on_the_cross_section": "An attractive centre often captures much faster through its hydrogen-like states.", "direct_multiphonon_cross_section_at_300_K_cm²": {"HSE06": 1.3e-19, "DD-r²SCAN": 2.1e-20, "HISS": 8.7e-21, "r²SCAN": 6.5e-18}, "its_range_among_the_hybrids_in_decades": 1.2, "in_HSE06": {"coupling_eV_per_u½Å": 0.012, "coupling_taken_at": "B_Si–C_i(0)", "Sommerfeld_factor_at_300_K": 13.0, "coefficient_at_300_K_cm³_per_s": 1.2e-12, "cross_section_cm²": {"150 K": 9.7e-20, "450 K": 3.3e-19}, "its_activation_energy_near_300_K_eV": 0.04}}, "agreement_between_methods": {"the_level_lies": {"in the gap's upper half": "HSE06, DD-r²SCAN, HISS and r²SCAN"}, "the_lower_barrier_on_the_curves_is": {"the electron's": "HSE06, DD-r²SCAN, HISS and r²SCAN"}, "the_electron's_capture_is": {"not inverted": "HSE06, DD-r²SCAN, HISS and r²SCAN"}, "the_hole's_capture_is": {"inverted": "HSE06, DD-r²SCAN, HISS and r²SCAN"}, "range_of_λ_among_the_hybrids_as_percent_of_its_mean": 13}, "atoms_in_HSE06": {"orbital_that_takes_the_carrier": "By Löwdin's projections at x = 0.5 and one k-point, which can make like atoms differ, it has 49% on C1 (mostly p), and 5% on the half of the atoms that is furthest from the defect.", "bonds_and_near_distances_that_change_most_Å_from_0_to_-1": ["Si2–C1 2.571 → 2.306", "Si1–C1 2.568 → 2.304", "Si3–C7 1.925 → 2.007", "C3–C1 1.517 → 1.592", "C2–C1 1.516 → 1.589", "Si1–C6 1.872 → 1.926"], "columns": "atom | place at x = 0, in Å from the defect's middle | move to x = 1, in Å | moments at x = 0 and 1, in μB | Bader charges likewise", "nearest_atoms": ["C1 | 0.54 -0.31 -0.38 | 0.19 -0.11 0.20 | 0.43 0.00 | -0.84 -1.15", "B1 | -0.54 0.31 0.38 | 0.09 -0.05 0.02 | 0.03 0.00 | 1.98 1.98", "C2 | 1.53 0.77 -0.77 | -0.01 0.04 -0.02 | 0.05 0.00 | -2.04 -2.17", "C3 | 0.09 -1.71 -0.77 | -0.04 -0.02 -0.01 | 0.05 0.00 | -2.04 -2.17", "C4 | -0.21 0.12 1.91 | -0.04 0.02 0.05 | 0.04 0.00 | -2.76 -2.81", "C5 | -1.65 0.95 -0.55 | 0.07 -0.04 0.01 | 0.02 0.00 | -2.74 -2.75", "Si1 | 1.53 -2.66 -0.07 | -0.02 0.07 0.01 | 0.04 0.00 | 2.87 2.88", "Si2 | 3.08 -0.01 -0.07 | -0.07 -0.02 0.01 | 0.04 0.00 | 2.87 2.88", "Si3 | 1.42 -0.82 2.40 | -0.02 0.01 -0.11 | 0.02 0.00 | 2.81 2.79", "C6 | 1.49 -4.42 -0.69 | 0.01 0.01 0.01 | 0.01 0.00 | -2.87 -2.86", "C7 | 1.45 -0.84 4.33 | 0.00 0.00 -0.03 | 0.00 0.00 | -2.84 -2.82"]}, "curves_in_HSE06": {"columns": "x | Q in u½Å | the cell's energy in eV above its own minimum, of B_Si–C_i(0) | of B_Si–C_i(-1). Brackets mark a point that the curve leaves out, as one charge's electrons are changing their state there or before it, and a dash one that wasn't obtained.", "points": ["-1.73 | -2.62 | 2.626 | (3.576)", "-1.32 | -2.00 | 1.438 | (2.431)", "-0.89 | -1.34 | 0.613 | (1.592)", "-0.41 | -0.61 | 0.126 | 0.988", "0.00 | 0.00 | 0.000 | 0.594", "0.25 | 0.38 | 0.052 | 0.375", "0.50 | 0.76 | 0.218 | 0.186", "0.75 | 1.13 | 0.510 | 0.051", "1.00 | 1.51 | 0.935 | 0.000", "1.42 | 2.15 | 1.942 | 0.178", "1.76 | 2.67 | (2.646) | 0.620", "2.12 | 3.21 | – | 1.409", "2.50 | 3.78 | – | 2.605"]}, "host_crystal": {"primitive_cell_Å": ["3.0779 0.0000 0.0000", "-1.5390 2.6655 0.0000", "0.0000 0.0000 10.0772"], "supercell_matrix": [[0, 4, 0], [2, -1, -1], [-5, -2, 0]], "nearest_image_Å": 12.3, "means_over_directions_in_r²SCAN": {"optical_permittivity": 6.64, "static_permittivity": 10.0, "mean_longitudinal_optical_phonon_meV": 121}, "masses_of_one_band_and_valley_in_HSE06": {"electron": {"density_of_states": 0.35, "harmonic_mean": 0.34}, "hole": {"density_of_states": 1.6, "harmonic_mean": 0.68}}}, "notes_on_the_results": {"notes_with_values_in_HSE06_unless_they_name_another_method": ["This B_Si–C_i(0) lies 0.06 eV above the lowest that was found at that charge, which lies on the hexagonal site of Si. The level between the two charges' lowest states, which needs a change of site, is at 2.69 eV from the valence band's edge."]}, "run_times": ["HSE06 relaxation and search for lower electronic states in our DFT code, 4 runs (161 atoms): 21 to 27 s each on one H100.", "HSE06 in our DFT code: both charges' relaxations, the points of both curves, and the searches for lower electronic states (161 atoms): 173 s on one H100.", "HSE06 relaxation of the perfect supercell, and band edges in the primitive cell, in our DFT code (160 atoms): 12 s on one H200.", "HSE06 electron–phonon couplings with the band edges in our DFT code (161 atoms): 125 s on one H100.", "DD-r²SCAN in our DFT code: both charges' relaxations, the points of both curves, and the searches for lower electronic states (161 atoms): 227 s on one H100.", "DD-r²SCAN relaxation of the perfect supercell, and band edges in the primitive cell, in our DFT code (160 atoms): 15 s on one H100.", "HISS in our DFT code: both charges' relaxations, the points of both curves, and the searches for lower electronic states (161 atoms): 205 s on one H100.", "HISS relaxation of the perfect supercell, and band edges in the primitive cell, in our DFT code (160 atoms): 33 s on one H200.", "r²SCAN in our DFT code: both charges' relaxations, the points of both curves, and the searches for lower electronic states (161 atoms): 916 s on 32 vCPUs (AMD EPYC 9755).", "r²SCAN relaxation of the perfect supercell, and band edges in the primitive cell, in our DFT code (160 atoms): 17 s on 32 vCPUs (AMD EPYC)."]}